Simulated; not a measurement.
{"formula": "Li2GaAlS4", "space_group": "I-4", "property": "Bader charges", "method": {"name": "r²SCAN, with Bader's analysis of the density", "program": "our DFT code", "known_error": "In our tests on over 100 crystals, our DFT code's and VASP's mean charges of an element differed by 0.01 e in the median, and by about 0.3 e at most, in perchlorates, where our DFT code's match a calculation with all the electrons."}, "notes": ["A Bader charge is not an oxidation state: in a salt it's usually smaller, and in an alloy it also counts how the atoms share the space.", "Our own script averages the atoms' charges, and gives any maximum of the density on a bond between two like atoms of a non-metal or metalloid to those atoms.", "The remaining notes are on the crystal's structure and ground state.", "The gap in r²SCAN is typically 20 to 30% too narrow, by our tests."], "values": {"mean_charges_e": {"Li": 0.89, "Ga": 1.34, "Al": 2.35, "S": -1.37}, "mean_basin_volumes_Å3": {"Li": 3.7, "Ga": 12.5, "Al": 5.2, "S": 33.5}}, "structure": {"cell": {"a": 5.576, "c": 10.235}, "sites": [["Li", "2a", 0, 0, 0], ["Li", "2c", 0, 0.5, 0.25], ["Ga", "2b", 0, 0, 0.5], ["Al", "2d", 0, 0.5, 0.75], ["S", "8g", 0.2254, 0.2514, 0.6263]], "relaxed_in": "r²SCAN", "starting_structure": "a calculated one from the Open Quantum Materials Database"}, "ground_state": {"method": "r²SCAN", "program": "our DFT code", "energy_above_hull_meV_per_atom": 2, "magnetic_order": "none"}, "run_times": {"this_property": ["Our DFT code, r²SCAN single point with Bader charges (8 atoms, 245 k-points): 20 s on 4 vCPUs (Intel Xeon)."]}}